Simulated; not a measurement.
{"material": "amorphous SiO₂/largely crystalline HfO₂ with an oxide layer of 50% Dy and 50% Sr", "family": "dipole layers between amorphous silica and largely crystalline hafnia", "design": {"dopant": "Dy", "codopant": "Sr", "share": 50}, "added_cations_1e14_per_cm2": {"Dy": 3.63, "Sr": 3.63}, "method": "Learned potentials made this structure. NEP89 quenched the two films, and PET-MAD relaxed them, and then, with every mass set to 25 u, melted the middle of the stack at 5000 K, held it at 3200 K for 4.5 ps, cooled it to 1400 K in 9 ps and then to 100 K, and relaxed it. r²SCAN in our DFT code at 500 eV (PAW, Γ point, dipole correction) then relaxed it for up to 12 steps, towards 0.12 eV/Å. Atoms tagged 0 stayed where the potentials put them, and those tagged 2 moved as one body. The undoped stacks' and crystalline oxides' values were calculated beforehand in our DFT code, with the same PAW files. A threshold shift is the vacuum step of a blank, which is the same stack with a layer of HfO₂, less this stack's. The learned potential is poor for open 4f shells, so it melted Y in place of Dy, and only the DFT relaxation tells the two apart. There Dy is trivalent, with its 4f electrons held in the core, so their levels are left out of the gap.", "check_against_measurements": "This method missed its check: for six elements, differences between mean shifts were 0.32 V off, where 0.25 was allowed and predicting no change gives 0.44. That supports a large change's direction, and not its size. The other quantities are unchecked. Measured with Dy alone, in other stacks: about −0.25 V from a 1 nm cap, of which an unknown share reached the interface (Van Elshocht et al., Journal of Vacuum Science and Technology B 27, 209, 2009). Measured with Sr alone, in other stacks: the most negative of five caps of unknown dose (Kirsch et al., Applied Physics Letters, 2008), whose shifts were 0.25 to 0.6 V in size (Sivasubramani et al., VLSI Symposium 2007).", "limits": "There is no silicon channel, gate metal or fixed charge, and the layer was put at the interface by hand. The potentials have no explicit long-range electrostatics. PET-MAD's energies favour large dipoles more than r²SCAN's do, so it probably exaggerates differences between layers. The slab's free faces can set its gap. The melt's height is fixed by an assumed volume for each oxide, which the added thickness mostly repeats.", "note": "This is one small glass. Its step scatters from glass to glass by 0.6 to 1.2 V, depending on the layer, so only the mean of many is a prediction. A state's shares are as our DFT code divides it among the atoms, and another division would give other shares.", "caution": "Some of these results are doubtful; see the notes after them.", "zero_of_the_shifts": "The blank only adds HfO₂ to HfO₂, which should shift nothing, yet its vacuum step lies 0.26 ± 0.05 V from that of the stack with no layer, for an unknown cause. So the zero of these shifts is unsure by about that much, and those from the blank were mostly more negative than the measured ones.", "threshold_shift_of_all_cells_V": {"mean": -0.905, "standard_error": 0.085, "cells": 127, "mean_from_the_stack_with_no_layer": -0.65}, "r2SCAN": {"vacuum_step_hafnia_less_silica_eV": -0.954, "slab_gap_eV": 3.972, "highest_filled_state_shares": {"Si": 0.01, "O": 0.93, "Hf": 0.01, "Dy": 0.03, "Sr": 0.02}, "lowest_empty_state_shares": {"Si": 0.0, "O": 0.39, "Hf": 0.61, "Dy": 0.0, "Sr": 0.0}, "threshold_shift_V": -0.958, "largest_force_left_eV_per_angstrom": 0.222, "dopants": {"Dy": {"effective_coordination_number": 5.33, "oxygen_bond_angstrom": 2.283, "share_of_its_oxygens_on_Si": 0.5, "share_of_its_oxygens_on_Hf": 0.44}, "Sr": {"effective_coordination_number": 6.27, "oxygen_bond_angstrom": 2.545, "share_of_its_oxygens_on_Si": 0.65, "share_of_its_oxygens_on_Hf": 0.35}}, "Si_O_Si_bridges": 41, "oxygens_on_one_Si": 14, "O_O_bonds": 0}, "structure_from_the_learned_potentials": {"cell_angstrom": [10.5, 10.5, 29.0], "elements": "Si Si O O O O Si Si O Si Si Si O O Si O O O O O Si Si Si O Si Si O O Si Si O Si O O O O O Si Si O O O O O O O O O O O Si O Si O O O Si O O O Si O O O O O O O O Si Si O O O O O O O O Hf Hf O Hf Hf O O Hf O O Hf Hf O O O Hf O O O O O O O Hf O O Hf Hf Hf Hf O O Hf Hf O O O Hf Hf O O O O O O Hf O O Hf Hf O O O O Hf O O Hf O O O Hf O Hf O O Dy O O Dy O Sr O O Sr O Dy Sr Sr O O Dy O", "tags": "010100010111011111010101011000001110111100011011101101011010000110011010122222112222222112211212121211111112222112212221112122121212211111221111111111111111111111", "positions_angstrom": [[0.085, 1.847, 6.361], [1.025, 8.111, 9.359], [5.733, 1.923, 9.024], [0.596, 1.14, 11.467], [9.48, 2.924, 5.73], [9.494, 8.159, 6.301], [8.336, 3.964, 6.357], [2.122, 8.396, 12.122], [6.788, 7.422, 6.071], [3.209, 3.121, 11.551], [6.773, 2.181, 10.233], [1.838, 0.834, 12.534], [6.843, 3.628, 5.782], [3.53, 7.625, 11.855], [4.992, 7.72, 11.208], [4.045, 3.853, 12.698], [5.789, 6.325, 11.366], [10.096, 9.345, 13.195], [8.656, 5.58, 6.252], [8.331, 7.615, 13.712], [0.212, 9.227, 6.652], [0.165, 2.709, 11.495], [4.4, 2.756, 8.628], [0.917, 7.316, 17.594], [8.275, 7.118, 6.733], [8.714, 7.143, 9.898], [1.427, 8.848, 10.712], [4.267, 8.167, 5.29], [3.259, 9.254, 6.04], [3.869, 7.798, 8.408], [1.657, 8.867, 5.929], [5.261, 3.991, 6.043], [6.274, 1.229, 11.446], [8.242, 5.804, 10.744], [1.244, 7.328, 12.88], [4.216, 2.88, 5.418], [3.154, 1.518, 11.85], [6.21, 10.436, 12.413], [6.891, 5.123, 11.54], [3.692, 3.31, 9.984], [1.594, 2.156, 5.812], [10.28, 0.24, 6.165], [2.362, 7.375, 8.836], [4.86, 8.014, 9.63], [2.366, 9.822, 12.854], [8.092, 7.309, 8.353], [8.249, 1.776, 9.647], [1.61, 3.586, 11.62], [6.974, 4.734, 13.097], [3.715, 9.208, 7.61], [6.045, 0.551, 15.283], [8.57, 8.329, 11.017], [5.203, 6.975, 5.969], [4.907, 0.032, 16.349], [8.313, 3.641, 7.937], [7.772, 10.149, 12.753], [8.702, 8.798, 12.631], [0.012, 2.103, 7.962], [10.352, 6.983, 9.674], [4.516, 6.73, 7.408], [3.172, 1.799, 6.089], [5.078, 5.465, 5.343], [3.427, 1.845, 7.7], [9.688, 3.157, 12.673], [10.134, 3.4, 10.08], [3.462, 0.288, 5.532], [4.916, 3.97, 7.655], [1.385, 1.469, 13.936], [5.704, 9.039, 11.793], [9.313, 2.744, 8.831], [2.308, 7.521, 16.72], [0.502, 9.185, 8.27], [7.314, 10.099, 15.491], [4.422, 4.376, 21.898], [1.945, 2.62, 23.655], [4.754, 6.125, 23.709], [10.004, 2.618, 23.71], [1.946, 6.123, 23.656], [3.035, 6.148, 16.298], [9.667, 6.089, 18.162], [3.312, 9.622, 22.182], [7.194, 9.624, 23.654], [5.899, 7.871, 23.284], [0.648, 4.368, 23.285], [4.422, 0.873, 21.898], [1.894, 7.873, 21.697], [0.647, 7.869, 23.284], [3.182, 4.447, 18.122], [8.442, 0.954, 18.039], [0.65, 0.869, 23.285], [8.562, 9.621, 22.182], [0.553, 4.496, 17.823], [5.87, 6.148, 19.397], [9.674, 0.87, 21.897], [4.121, 2.616, 18.0], [7.144, 7.869, 21.697], [3.054, 0.768, 18.005], [1.945, 9.621, 23.655], [8.408, 9.661, 20.014], [7.196, 6.124, 23.657], [8.499, 4.346, 18.072], [3.143, 9.636, 20.028], [7.123, 4.464, 19.555], [3.231, 8.12, 17.955], [5.667, 3.933, 18.248], [1.841, 7.784, 19.614], [1.769, 4.464, 19.578], [3.311, 6.125, 22.183], [5.897, 0.872, 23.285], [4.754, 9.622, 23.709], [7.192, 2.621, 23.654], [4.565, 9.779, 18.31], [9.658, 9.786, 18.081], [10.005, 6.119, 23.707], [1.894, 4.372, 21.699], [5.902, 9.54, 19.777], [8.561, 2.619, 22.183], [8.562, 6.12, 22.182], [4.752, 2.625, 23.71], [5.504, 1.234, 18.672], [3.107, 2.586, 19.938], [8.515, 7.936, 18.163], [9.672, 4.368, 21.898], [8.025, 2.63, 20.054], [3.312, 2.624, 22.182], [7.144, 0.871, 21.698], [0.628, 9.467, 19.493], [5.897, 4.373, 23.286], [9.794, 2.631, 17.989], [7.142, 4.373, 21.699], [8.344, 6.115, 19.987], [1.894, 0.874, 21.697], [9.673, 7.871, 21.895], [7.004, 7.85, 19.517], [9.093, 6.408, 16.218], [3.053, 6.159, 20.078], [7.174, 0.785, 19.632], [3.607, 2.928, 16.01], [4.423, 7.874, 21.896], [10.004, 9.619, 23.709], [1.713, 0.836, 19.525], [0.524, 6.172, 19.788], [4.782, 5.842, 17.619], [2.013, 8.52, 15.537], [0.566, 2.657, 19.628], [7.545, 7.985, 16.0], [0.461, 5.375, 14.539], [9.68, 9.254, 16.185], [1.594, 4.189, 15.848], [5.844, 8.028, 17.653], [0.137, 5.5, 12.029], [6.442, 2.142, 15.227], [0.478, 0.866, 17.83], [8.712, 4.422, 14.837], [6.677, 3.75, 10.673], [5.26, 3.859, 14.498], [9.418, 0.875, 14.441], [2.609, 0.355, 15.574], [10.155, 2.804, 16.058], [5.383, 0.26, 13.771], [0.054, 7.662, 14.752], [5.799, 5.53, 15.996]]}, "structure_after_r2SCAN": {"cell_angstrom": [10.5, 10.5, 29.0], "elements": "Si Si O O O O Si Si O Si Si Si O O Si O O O O O Si Si Si O Si Si O O Si Si O Si O O O O O Si Si O O O O O O O O O O O Si O Si O O O Si O O O Si O O O O O O O O Si Si O O O O O O O O Hf Hf O Hf Hf O O Hf O O Hf Hf O O O Hf O O O O O O O Hf O O Hf Hf Hf Hf O O Hf Hf O O O Hf Hf O O O O O O Hf O O Hf Hf O O O O Hf O O Hf O O O Hf O Hf O O Dy O O Dy O Sr O O Sr O Dy Sr Sr O O Dy O", "tags": "010100010111011111010101011000001110111100011011101101011010000110011010122222112222222112211212121211111112222112212221112122121212211111221111111111111111111111", "positions_angstrom": [[0.085, 1.847, 6.361], [1.07, 8.159, 9.362], [5.733, 1.923, 9.024], [0.694, 1.181, 11.464], [9.48, 2.924, 5.73], [9.494, 8.159, 6.301], [8.336, 3.964, 6.357], [2.245, 8.492, 12.035], [6.788, 7.422, 6.071], [3.263, 3.214, 11.486], [6.804, 2.236, 10.183], [1.989, 0.935, 12.457], [6.843, 3.628, 5.782], [3.703, 7.792, 11.884], [5.12, 7.79, 11.155], [4.079, 3.952, 12.634], [5.877, 6.375, 11.318], [10.298, 9.381, 13.028], [8.656, 5.58, 6.252], [8.515, 7.661, 13.533], [0.212, 9.227, 6.652], [0.224, 2.738, 11.462], [4.4, 2.756, 8.628], [1.398, 7.214, 17.151], [8.275, 7.118, 6.733], [8.784, 7.184, 9.843], [1.581, 8.989, 10.625], [4.267, 8.167, 5.29], [3.259, 9.254, 6.04], [3.869, 7.798, 8.408], [1.657, 8.867, 5.929], [5.261, 3.991, 6.043], [6.343, 1.34, 11.44], [8.32, 5.847, 10.674], [1.353, 7.331, 12.625], [4.216, 2.88, 5.418], [3.274, 1.597, 11.721], [6.4, 10.478, 12.292], [6.975, 5.169, 11.431], [3.718, 3.422, 9.93], [1.594, 2.156, 5.812], [10.28, 0.24, 6.165], [2.362, 7.375, 8.836], [4.896, 8.027, 9.587], [2.466, 9.921, 12.802], [8.092, 7.309, 8.353], [8.265, 1.763, 9.623], [1.656, 3.629, 11.559], [7.13, 4.737, 12.958], [3.715, 9.208, 7.61], [6.375, 0.597, 15.093], [8.678, 8.408, 10.896], [5.203, 6.975, 5.969], [5.28, 0.108, 16.183], [8.313, 3.641, 7.937], [7.974, 10.238, 12.582], [8.888, 8.867, 12.492], [0.012, 2.103, 7.962], [10.421, 7.011, 9.659], [4.516, 6.73, 7.408], [3.172, 1.799, 6.089], [5.078, 5.465, 5.343], [3.427, 1.845, 7.7], [9.783, 3.135, 12.673], [10.134, 3.415, 10.071], [3.462, 0.288, 5.532], [4.916, 3.97, 7.655], [1.675, 1.66, 13.877], [5.924, 9.097, 11.633], [9.313, 2.744, 8.831], [2.803, 7.533, 16.339], [0.502, 9.185, 8.27], [7.632, 10.125, 15.28], [4.938, 4.429, 21.547], [2.462, 2.673, 23.305], [5.271, 6.178, 23.359], [10.521, 2.671, 23.36], [2.462, 6.176, 23.306], [3.744, 6.296, 16.001], [10.148, 6.096, 17.801], [3.828, 9.675, 21.832], [7.711, 9.677, 23.304], [6.416, 7.924, 22.934], [1.164, 4.421, 22.935], [4.938, 0.926, 21.548], [2.411, 7.926, 21.346], [1.164, 7.922, 22.933], [3.706, 4.511, 17.847], [8.818, 0.961, 17.686], [1.167, 0.922, 22.935], [9.079, 9.674, 21.832], [0.994, 4.413, 17.457], [6.372, 6.152, 19.133], [10.191, 0.923, 21.547], [4.552, 2.648, 17.695], [7.661, 7.922, 21.346], [3.447, 0.831, 17.712], [2.462, 9.674, 23.305], [8.894, 9.719, 19.686], [7.712, 6.177, 23.306], [8.922, 4.413, 17.704], [3.618, 9.688, 19.721], [7.604, 4.498, 19.226], [3.534, 8.357, 17.57], [6.154, 3.918, 17.949], [2.303, 7.815, 19.259], [2.244, 4.493, 19.208], [3.827, 6.178, 21.832], [6.414, 0.924, 22.934], [5.27, 9.675, 23.359], [7.709, 2.674, 23.304], [4.978, 9.826, 18.086], [10.071, 9.832, 17.788], [10.522, 6.172, 23.357], [2.411, 4.425, 21.349], [6.401, 9.575, 19.473], [9.078, 2.672, 21.833], [9.078, 6.173, 21.832], [5.268, 2.678, 23.36], [5.905, 1.275, 18.452], [3.565, 2.638, 19.61], [8.939, 7.977, 17.852], [10.188, 4.42, 21.548], [8.594, 2.666, 19.663], [3.828, 2.677, 21.832], [7.661, 0.924, 21.348], [1.098, 9.483, 19.129], [6.413, 4.426, 22.936], [10.166, 2.664, 17.801], [7.658, 4.426, 21.349], [8.853, 6.141, 19.65], [2.411, 0.927, 21.347], [10.189, 7.924, 21.545], [7.467, 7.867, 19.214], [9.445, 6.471, 15.937], [3.556, 6.253, 19.714], [7.616, 0.821, 19.299], [3.934, 2.917, 15.732], [4.94, 7.927, 21.545], [10.521, 9.672, 23.359], [2.139, 0.892, 19.216], [1.013, 6.204, 19.417], [5.286, 5.86, 17.348], [2.418, 8.447, 15.105], [1.021, 2.708, 19.376], [7.849, 7.987, 15.747], [0.667, 5.298, 14.297], [10.079, 9.308, 15.904], [1.664, 3.739, 15.22], [6.193, 8.006, 17.409], [0.122, 5.526, 11.934], [6.733, 2.185, 14.986], [0.864, 0.947, 17.561], [8.758, 4.426, 14.837], [6.72, 3.822, 10.537], [5.467, 3.927, 14.321], [9.613, 0.886, 14.318], [3.035, 0.261, 15.304], [10.292, 2.754, 15.806], [5.58, 0.229, 13.668], [0.369, 7.651, 14.578], [6.361, 5.518, 15.75]]}, "notes_on_the_results": {"known_limit": "Where our DFT code holds a lanthanide's 4f shell in the core, it uses pslibrary's PAW files with an added f projector. That projector was set by agreement with VASP, so a repeat in VASP isn't wholly independent. "}, "run_times": ["melt and quench of 2 cells with the learned potential PET-MAD, 64 runs (162 atoms): 2,756 to 5,917 s each on 4 vCPUs (AMD EPYC, Intel Xeon).", "r²SCAN relaxation in our DFT code, 128 runs (162 atoms): 117 to 657 s each on 16 vCPUs (AMD EPYC, Intel Xeon).", "HSE06 single point in our DFT code, 3 runs (162 atoms): 577 to 1,061 s each on 16 vCPUs (AMD EPYC, Intel Xeon)."]}